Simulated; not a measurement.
{"material": "amorphous Ga₉₁Mg₉ oxide", "family": "amorphous oxide semiconductors", "design": {"base": "Ga", "second": "Mg", "second_percent": 9, "third": null, "third_percent": 0, "fourth": null, "fourth_percent": 0}, "nominal_atomic_percent": {"Ga": 37.07, "Mg": 3.67, "O": 59.27}, "method": "One cell of this glass, which learned potentials quenched from the melt and DFT then relaxed. One cell's values scatter about the glass's. Springs kept the hot anions from pairing. So fast a quench leaves more disorder than a real glass has, and the composition may really crystallise or unmix. VASP then calculated the cells in r²SCAN+rVV10 at one k-point, without spin. A cell counts as relaxed if no force is over 0.15 eV/Å. A learned potential proposes how the ions follow a strain or a field, and directions in which it slides are pinned. That can leave one cell's modulus a fifth too high. The moduli are Voigt's averages, an upper bound. Neighbours are counted within 1.32 times the cation's usual distance to its three nearest anions, and their means are over the cations. The mean bond length averages each kind of bond's median. The formation energy is from the elements' crystals and molecules, whose runs had their own cutoff and k-meshes, with no correction. The electrons' responses are plain r²SCAN's. The spectrum is of independent electrons on a finer mesh, with the empty bands raised by HSE06's shift. Tauc's line is fitted where α is 30,000 to 200,000 per cm, and no gap is given where it ends well below the cells' lowest transitions. The index is at 633 nm, from ε∞ in a finite field, with that spectrum's dispersion.", "check_against_measurements": {"summary": "Against measurements on dense films and bulk glasses of oxides and oxynitrides, this method's mean error, and its root-mean-square error in a change, were: density 1% low and 5% (45 cases); Young's modulus 18% low and 21% (29 cases); index 1% high and 3% (34 cases); dielectric constant κ 3% low and 37% (76 cases); Tauc gap 13% low and 23% (31 cases, and 1 with no value). Over amorphous materials of all sorts, they were 1% high and 2% for 50 bond lengths, and 1% high and 13% for 53 coordination numbers. No formation energy or thermal conductivity was compared.", "properties": {"density": {"bar": "met", "least_change_taken_as_resolved": "12%"}, "Young's modulus": {"bar": "missed, with an error in a change of 21% (23% among films), against a bar of 11% and 64% for predicting no change", "least_change_taken_as_resolved": "26%"}, "refractive index": {"bar": "missed, with an error in a change of 4.1% among films, against a bar of 3.5% and 19% for predicting no change", "least_change_taken_as_resolved": "7%"}, "dielectric constant κ": {"bar": "missed, with an error in a change of 37% (45% among films), against a bar of 15% and 90% for predicting no change", "least_change_taken_as_resolved": "57%"}, "mean bond length": {"bar": "missed, with an error in a change of 2.7% among films, against a bar of 2% and 22% for predicting no change", "least_change_taken_as_resolved": "4%"}, "mean coordination number": {"bar": "missed, with an error in a change of 13% (15% among films), against a bar of 10% and 69% for predicting no change", "least_change_taken_as_resolved": "17%"}}}, "atoms_in_the_cell": {"Ga": 38, "Mg": 4, "O": 61}, "density_g_per_cm3": 4.991, "youngs_modulus_gpa": 120.938, "mean_coordination": 4.524, "mean_bond_length_angstrom": 1.897, "formation_energy_ev_per_atom": -2.076, "static_dielectric_constant": 11.259, "refractive_index": 1.865, "bulk_modulus_gpa": 101.552, "shear_modulus_gpa": 46.46, "electronic_dielectric_constant": 3.379, "hse06_gap_between_levels_at_gamma_ev": 3.557, "failures": [], "structure_from_the_learned_potential": {"cubic_cell_side_angstrom": 10.782, "positions_angstrom": {"Ga": [[4.513, 4.855, 6.905], [4.588, 10.44, 0.348], [6.277, 2.968, 8.306], [7.729, 10.213, 10.612], [6.206, 6.327, 4.391], [5.918, 2.101, 0.691], [2.34, 3.614, 4.455], [7.739, 5.402, 7.041], [3.301, 7.243, 6.064], [4.192, 4.24, 10.408], [1.888, 5.296, 1.596], [6.349, 8.337, 2.132], [0.26, 4.303, 6.87], [0.837, 1.56, 8.187], [3.644, 1.436, 8.674], [8.336, 6.84, 9.988], [8.698, 2.031, 9.362], [4.475, 10.725, 3.308], [3.247, 9.033, 8.591], [8.653, 7.955, 5.439], [10.603, 4.506, 9.912], [3.19, 7.877, 2.909], [0.833, 6.242, 4.315], [5.121, 7.335, 10.376], [9.69, 9.202, 8.519], [2.156, 6.216, 9.127], [10.256, 10.371, 6.054], [4.914, 1.971, 5.747], [2.557, 10.521, 5.85], [6.664, 8.501, 7.84], [10.409, 1.175, 0.995], [4.794, 4.934, 2.541], [10.258, 3.5, 3.052], [7.282, 10.518, 4.888], [9.105, 6.424, 2.84], [9.032, 2.421, 6.22], [7.273, 3.077, 3.658], [9.28, 9.331, 2.495]], "Mg": [[8.081, 3.918, 0.894], [2.59, 2.045, 0.442], [1.224, 0.417, 3.118], [0.6, 7.668, 0.379]], "O": [[1.27, 4.839, 5.449], [4.897, 6.38, 5.744], [2.975, 9.671, 3.163], [6.969, 9.085, 6.159], [4.862, 6.911, 2.911], [4.779, 4.157, 8.643], [9.206, 4.366, 6.877], [7.53, 6.814, 8.26], [9.937, 6.866, 4.499], [4.837, 8.709, 0.94], [3.822, 0.725, 4.879], [3.094, 4.766, 3.184], [10.003, 2.942, 1.279], [6.436, 1.61, 4.745], [9.831, 7.986, 9.867], [9.981, 7.745, 1.866], [7.913, 2.093, 7.722], [2.289, 7.331, 4.538], [3.553, 10.528, 9.621], [4.438, 2.262, 10.324], [7.194, 2.382, 1.967], [0.452, 5.169, 2.826], [5.044, 8.307, 8.759], [6.204, 0.379, 10.614], [0.953, 10.437, 5.006], [6.035, 4.499, 3.862], [10.11, 0.13, 2.496], [8.796, 0.611, 5.717], [2.117, 2.287, 9.27], [0.145, 2.445, 6.675], [7.605, 6.466, 5.593], [6.373, 4.189, 6.808], [2.1, 7.164, 1.686], [7.167, 2.893, 10.054], [3.223, 8.977, 6.712], [1.127, 2.504, 3.634], [5.506, 4.304, 0.99], [8.918, 5.14, 10.31], [6.015, 9.77, 3.538], [3.773, 3.459, 5.727], [9.168, 0.587, 10.455], [10.364, 2.752, 9.356], [5.138, 1.621, 7.563], [10.576, 10.756, 7.97], [9.805, 8.648, 6.735], [0.938, 5.732, 10.738], [2.713, 3.928, 0.721], [2.421, 0.716, 7.363], [7.841, 9.496, 8.91], [3.084, 6.063, 7.457], [7.377, 7.185, 3.151], [4.4, 0.921, 1.732], [8.631, 4.715, 2.591], [1.914, 8.052, 9.355], [8.973, 3.004, 4.42], [1.39, 0.775, 1.12], [6.815, 7.115, 0.233], [3.773, 6.114, 10.238], [7.758, 9.395, 1.43], [0.737, 5.153, 8.384], [8.703, 9.355, 4.239]]}}, "structure_relaxed_by_dft": {"cubic_cell_side_angstrom": 10.739, "positions_angstrom": {"Ga": [[4.467, 4.852, 6.887], [4.504, 10.333, 0.369], [6.247, 2.94, 8.244], [7.712, 10.085, 10.549], [6.176, 6.295, 4.384], [5.932, 1.919, 0.645], [2.305, 3.601, 4.478], [7.687, 5.336, 7.022], [3.269, 7.227, 6.065], [4.217, 4.237, 10.379], [1.899, 5.302, 1.638], [6.343, 8.28, 2.135], [0.263, 4.282, 6.925], [0.822, 1.567, 8.163], [3.615, 1.437, 8.663], [8.328, 6.798, 9.936], [8.625, 1.978, 9.307], [4.495, 10.713, 3.328], [3.202, 8.983, 8.572], [8.606, 7.904, 5.403], [10.534, 4.32, 10.132], [3.188, 7.892, 2.917], [0.832, 6.23, 4.35], [5.087, 7.272, 10.349], [9.692, 9.144, 8.471], [2.071, 6.154, 9.119], [10.203, 10.304, 5.99], [4.921, 2.002, 5.73], [2.54, 10.507, 5.83], [6.62, 8.432, 7.791], [10.448, 1.172, 0.905], [4.739, 4.95, 2.53], [10.23, 3.505, 2.945], [7.268, 10.481, 4.865], [9.119, 6.378, 2.796], [9.028, 2.43, 6.156], [7.257, 3.066, 3.604], [9.284, 9.343, 2.487]], "Mg": [[7.605, 4.171, 0.821], [2.586, 2.066, 0.471], [1.247, 0.425, 3.091], [0.626, 7.645, 0.384]], "O": [[1.26, 4.831, 5.483], [4.877, 6.378, 5.759], [2.973, 9.691, 3.136], [6.938, 9.033, 6.111], [4.86, 6.917, 2.953], [4.795, 4.169, 8.615], [9.166, 4.335, 6.783], [7.457, 6.744, 8.244], [9.88, 6.822, 4.483], [4.779, 8.621, 0.975], [3.807, 0.765, 4.871], [3.068, 4.819, 3.259], [10.312, 3.027, 1.106], [6.408, 1.603, 4.675], [9.802, 7.954, 9.852], [9.986, 7.754, 1.861], [7.873, 2.081, 7.654], [2.264, 7.36, 4.537], [3.487, 10.485, 9.601], [4.431, 2.267, 10.307], [7.156, 2.431, 1.887], [0.433, 5.187, 2.842], [5.006, 8.262, 8.738], [6.145, 0.25, 10.51], [0.953, 10.397, 4.953], [6.003, 4.469, 3.827], [10.068, 0.229, 2.464], [8.754, 0.625, 5.692], [2.102, 2.33, 9.272], [0.179, 2.431, 6.606], [7.557, 6.421, 5.591], [6.32, 4.126, 6.712], [2.122, 7.169, 1.681], [7.091, 2.845, 9.996], [3.21, 8.967, 6.696], [1.147, 2.497, 3.572], [5.559, 4.529, 0.95], [8.822, 5.073, 10.257], [6.01, 9.715, 3.543], [3.741, 3.454, 5.733], [9.116, 0.559, 10.428], [10.292, 2.672, 9.252], [5.11, 1.59, 7.539], [10.542, 10.702, 7.916], [9.793, 8.566, 6.698], [0.905, 5.678, 0.049], [2.825, 3.924, 0.852], [2.4, 0.74, 7.348], [7.828, 9.424, 8.833], [3.009, 6.029, 7.439], [7.391, 7.136, 3.15], [4.448, 0.913, 1.725], [8.604, 4.671, 2.451], [1.847, 8.01, 9.328], [8.972, 2.974, 4.322], [1.461, 0.675, 1.068], [6.806, 7.123, 0.243], [3.71, 6.083, 10.191], [7.728, 9.388, 1.464], [0.678, 5.048, 8.49], [8.736, 9.346, 4.24]]}}, "run_times": ["melt and quench on the learned potential PET-MAD-S 1.6 (with VASP's single points, to correct its pressure), 6 runs (98 to 103 atoms): 1,636 to 3,264 s each on 16 vCPUs (AMD EPYC, Intel Xeon).", "r²SCAN+rVV10 relaxation in VASP, 6 runs (98 to 103 atoms): 701 to 1,949 s each on 16 vCPUs (AMD EPYC, Intel Xeon).", "r²SCAN response to a field in VASP, 4 runs (98 to 103 atoms): 1,533 to 2,709 s each on 16 vCPUs (AMD EPYC, Intel Xeon).", "r²SCAN+rVV10 force constants in VASP, 4 runs (98 to 103 atoms): 1,010 to 1,537 s each on 16 vCPUs (AMD EPYC, Intel Xeon).", "r²SCAN+rVV10 elastic constants in VASP, 6 runs (98 to 103 atoms): 1,633 to 3,068 s each on 16 vCPUs (AMD EPYC, Intel Xeon).", "HSE06 levels in VASP, 4 runs (98 to 103 atoms): 323 to 637 s each on 16 vCPUs (AMD EPYC, Intel Xeon).", "r²SCAN optical spectrum in VASP, 4 runs (98 to 103 atoms): 1,470 to 1,870 s each on 16 vCPUs (AMD EPYC, Intel Xeon)."]}